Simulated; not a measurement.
{"formula": "VP4O12", "space_group": "P2_1", "property": "magnetic ground state among collinear orders", "method": {"name": "r²SCAN+U (U = 1 eV on V)", "program": "dft", "known_error": "On oxides and halides with a U in our tests, it told rightly whether a magnet has a net moment or is an antiferromagnet in 158 of 184, missed measured ordered moments by 0.3 μB on average, and gave an order to 10 of 11 that really have none. Its competing phases and elements may have used one too. Put on one zero, their energies agreed within 0.13 meV per atom in nine of ten, but about one magnetic run in fifty ended in another state."}, "notes": ["The moments are spins alone, and a site's is that within a sphere whose radius is about 0.4 of its atom's shortest bond.", "A label such as O2 counts that element's sites, in the structure's order.", "A U can give moments to a compound with one d electron that really has none, as it does the metal SrVO₃, and VO₂, whose ions really pair."], "caution": "Some of these results are doubtful; see the notes after them.", "structure": {"cell": {"a": 5.126, "b": 13.47, "c": 7.275, "beta": 101.19}, "sites": [["V", "2a", 0.0034, -0.0005, 0.0054], ["P", "2a", 0.2811, 0.5947, 0.3723], ["P", "2a", 0.3802, 0.9479, 0.4038], ["P", "2a", 0.4745, 0.3623, 0.9333], ["P", "2a", 0.48, 0.138, 0.9419], ["O", "2a", 0.1315, 0.6823, 0.4038], ["O", "2a", 0.1327, 0.5118, 0.2455], ["O", "2a", 0.1442, 0.9887, 0.2601], ["O", "2a", 0.2057, 0.3776, 0.9803], ["O", "2a", 0.2133, 0.1223, 0.9916], ["O", "2a", 0.2932, 0.5802, 0.9457], ["O", "2a", 0.302, 0.9233, 0.9603], ["O", "2a", 0.3324, 0.9008, 0.5728], ["O", "2a", 0.4224, 0.542, 0.5594], ["O", "2a", 0.4411, 0.7509, 0.0285], ["O", "2a", 0.4596, 0.3773, 0.7161], ["O", "2a", 0.4666, 0.1186, 0.7266]], "relaxed_in": "r²SCAN+U (U = 1 eV on V)", "starting_structure": "a calculated one from the Alexandria database"}, "values": {"magnetic_order": "ferromagnetic", "kind_of_order_is_decided_in_this_method": false, "net_moment_μB_per_formula_unit": 1.0, "magnetisation_T": 0.047, "site_moments_μB": {"V": 0.81, "O2": -0.04}, "list_of_orders": [{"order": "spins opposed in all of the V–V pairs at 5.13 Å, all at 6.74 Å and all at 7.28 Å", "energy_meV_per_magnetic_atom": -0.8}, {"order": "spins opposed in all of the V–V pairs at 5.13 Å, all at 6.74 Å and none at 7.28 Å", "energy_meV_per_magnetic_atom": -0.8}, {"order": "spins opposed in all of the V–V pairs at 5.13 Å, half at 6.74 Å and all at 7.28 Å", "energy_meV_per_magnetic_atom": -0.8}, {"order": "spins opposed in all of the V–V pairs at 5.13 Å, half at 6.74 Å and none at 7.28 Å", "energy_meV_per_magnetic_atom": -0.8}, {"order": "parallel spins", "energy_meV_per_magnetic_atom": 0}]}, "ground_state": {"method": "r²SCAN+U", "program": "dft", "energy_above_hull_meV_per_atom": 20}, "notes_on_the_results": {"notes": ["By their coarse meshes of k-points, the list's energies can be several meV off.", "The lowest orders that were compared lie within 1 meV per magnetic atom of each other, so in this method the crystal would order only below about 10 K, if at all, unless other pairs of spins couple more strongly.", "The magnetic order is undecided, since the lowest states are too close to rank with confidence. One of them has opposed spins and no net moment, and the values are for another.", "No state is clearly lower than this one, of those found from 13 collinear starts. The list's distances and energies, per V, are from rougher runs with fewer k-points, on the structure relaxed from parallel spins. With the full k-points, and relaxed only where that promised a gain, the best other state lies 0.8 meV per V lower. That is so slight that parallel spins are shown by convention. The gap depends on the order: in r²SCAN+U and on the same k-points, another state, with opposed spins and no net moment, has a gap that is 0.24 eV wider. The list leaves out further states, from −0.7 up.", "The electrons with a U may settle in several states, and this is the lowest that a search found in this cell."]}}